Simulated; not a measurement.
{"formula": "Ba4YCuW2O12", "space_group": "P4/mmm", "property": "band gap under pressure", "method": {"name": "r²SCAN, from cells of slightly less and more volume with the shape and atoms relaxed, at 0 K", "program": "dft", "known_error": "In our tests of r²SCAN on nine mostly stiff crystals without moments, the gap's dE/d ln V was on average 1.0 eV from the measured one and its dE/dP 7 meV per GPa, though a soft crystal's error per GPa can be many times that."}, "notes": ["The slopes leave out spin–orbit coupling, which can change them.", "The remaining notes are on the crystal's structure and ground state.", "r²SCAN binds monovalent Cu in oxides too weakly against divalent Cu and the metal, by about 0.1 eV for each Cu atom in our test against measurement. So it makes Cu₂O unstable against CuO and Cu, though the real one is stable.", "r²SCAN puts Cu's and Ag's filled d levels too high, so such a compound's gap is typically 0.8 to 1.5 eV too narrow, and can close."], "caution": "Some of these results are doubtful; see the notes after them.", "structure": {"cell": {"a": 5.876, "c": 8.365}, "sites": [["Ba", "4i", 0, 0.5, 0.2659], ["Y", "1a", 0, 0, 0], ["Cu", "1d", 0.5, 0.5, 0.5], ["W", "1b", 0, 0, 0.5], ["W", "1c", 0.5, 0.5, 0], ["O", "2g", 0, 0, 0.2661], ["O", "2h", 0.5, 0.5, 0.2272], ["O", "4j", 0.2666, 0.2666, 0], ["O", "4k", 0.2304, 0.2304, 0.5]], "relaxed_in": "r²SCAN", "starting_structure": "a calculated one from the Materials Project"}, "values": {"gap_slope_with_pressure_meV_per_GPa": null, "gap_slope_with_log_volume_eV": null, "least_direct_gap_slope_with_log_volume_eV": null, "hydrostatic_bulk_modulus_GPa": 130}, "ground_state": {"method": "r²SCAN", "program": "dft", "energy_above_hull_meV_per_atom": 39, "band_gap_eV": 0.14, "band_gap_with_spin_orbit_eV": 0.11, "magnetic_order": "none"}, "notes_on_the_results": {"notes": ["With 1% less and more volume (steps of 0.01 in ln V), and the shape and atoms relaxed, the pressure changes by +1.33 and −1.27 GPa, which is a bulk modulus of 130 GPa. Each 1% of volume changes a by 0.32% and c by 0.36%.", "The r²SCAN gap changes by −31 meV when squeezed and by +36 meV when stretched. Those make no single slope. The squeezed side alone gives a dE/d ln V of 3.09 eV and the stretched side 3.59, and neither counts as a result.", "The least direct gap is given no slope, since the cell folds the bands of a smaller one."]}, "run_times": {"this_property": ["r²SCAN relaxation in a fixed cell, 5 runs (20 atoms, 150 k-points): from 13 s to 51 s (both of those: 5 steps) on 16 vCPUs, summing to 1.9 min.", "r²SCAN single point with band energies, 3 runs (20 atoms, bands at 67 k-points): from 12 s (96 k-points) to 20 s (72 k-points) on 16 vCPUs, summing to 50 s.", "Together these used 43 vCPU-minutes."]}}